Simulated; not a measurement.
{"material": "amorphous SiO₂/largely crystalline HfO₂ with an oxide layer of Ho, at 3.6×10¹⁴ cations/cm²", "family": "thinner and thicker dipole layers between amorphous silica and largely crystalline hafnia", "design": {"dopant": "Ho", "codopant": null, "share": 50, "cations": 4}, "added_cations_1e14_per_cm2": {"Ho": 3.63}, "method": "Learned potentials made this structure. NEP89 quenched the two films, and PET-MAD relaxed them, and then, with every mass set to 25 u, melted the middle of the stack at 5000 K, held it at 3200 K for 4.5 ps, cooled it to 1400 K in 9 ps and then to 100 K, and relaxed it. r²SCAN in our DFT code at 500 eV (PAW, Γ point, dipole correction) then relaxed it for up to 12 steps, towards 0.12 eV/Å. Atoms tagged 0 stayed where the potentials put them, and those tagged 2 moved as one body. The undoped stacks' and crystalline oxides' values were calculated beforehand in our DFT code, with the same PAW files. A threshold shift is the vacuum step of a blank, which is the same stack with a layer of HfO₂, less this stack's. The learned potential is poor for open 4f shells, so it melted Y in place of Ho, and only the DFT relaxation tells the two apart. There Ho is trivalent, with its 4f electrons held in the core, so their levels are left out of the gap. The blank's layer has as many cations as this one. What HSE06 adds to the blank is taken from a blank with eight. No cell was tested for whether bonds still join the silica to the hafnia.", "check_against_measurements": "At this dose the method failed its check. With La, Al and Y, mean shifts from the blank were 0.165 V off, where predicting no shift gives 0.166, though the three came out in the measured order. From the stack with no layer, which wasn't the check's zero, they were 0.05 V off. The measured values were interpolated or scaled from other doses, and the other elements and quantities are unchecked at this one. No measured shift was compared for Ho.", "limits": "There is no silicon channel, gate metal or fixed charge, and the layer was put at the interface by hand. The potentials have no explicit long-range electrostatics. PET-MAD's energies favour large dipoles more than r²SCAN's do, so it probably exaggerates differences between layers. The slab's free faces can set its gap. The melt's height is fixed by an assumed volume for each oxide, which the added thickness mostly repeats.", "note": "This is one small glass. Its step scatters from glass to glass by 0.6 to 1.2 V, depending on the layer, so only the mean of many is a prediction. A state's shares are as our DFT code divides it among the atoms, and another division would give other shares.", "caution": "Some of these results are doubtful; see the notes after them.", "zero_of_the_shifts": "The blank only adds HfO₂ to HfO₂, which should shift nothing, yet its vacuum step lies 0.21 ± 0.05 V from that of the stack with no layer, for an unknown cause. So the zero of these shifts is unsure by about that much, and those from the blank were mostly more negative than the measured ones. This layer's mean shift is negative from the blank and positive from the stack with no layer, so the calculation doesn't show which way it moves a threshold.", "threshold_shift_of_all_cells_V": {"mean": -0.063, "standard_error": 0.062, "cells": 128, "mean_from_the_stack_with_no_layer": 0.15}, "r2SCAN": {"vacuum_step_hafnia_less_silica_eV": -1.115, "slab_gap_eV": 4.239, "highest_filled_state_shares": {"O": 0.92, "Si": 0.01, "Hf": 0.07, "Ho": 0.01}, "lowest_empty_state_shares": {"O": 0.53, "Si": 0.04, "Hf": 0.14, "Ho": 0.29}, "threshold_shift_V": 0.824, "largest_force_left_eV_per_angstrom": 0.07, "dopants": {"Ho": {"effective_coordination_number": 5.35, "oxygen_bond_angstrom": 2.254, "share_of_its_oxygens_on_Si": 0.44, "share_of_its_oxygens_on_Hf": 0.69}}, "Si_O_Si_bridges": 42, "oxygens_on_one_Si": 12, "O_O_bonds": 0}, "structure_from_the_learned_potentials": {"cell_angstrom": [10.5, 10.5, 27.0], "elements": "O O O O Si O O Si O Si O Si O O O O O Si Si O O Si Si Si O Si O O O Si O O O Si Si O O O Si O Si O O Si O Si O O Si O O O O O Si O O O O O O Si O Si Si O O O Si O O Si O O Hf O O O O O Hf O Hf Hf O O O Hf Hf O Hf Hf O O Hf Hf O O O O O O O O O Hf O O Hf Hf O O O O O O O Hf O O O Hf Hf Hf O Hf Hf O O O Hf O O O Hf O O O Hf O Hf O Hf O O O O Ho Ho O O Ho Ho O", "tags": "1110101011001110101010100111111101010000011100000000000110011100111100011122121222121121222221111111221212212122121121211121112222122112211121221111111111", "positions_angstrom": [[1.394, 7.627, 12.394], [7.724, 8.066, 9.571], [9.7, 1.994, 11.81], [5.884, 2.443, 5.272], [9.958, 2.529, 10.297], [0.564, 1.267, 5.187], [7.008, 1.972, 11.781], [8.22, 1.629, 8.072], [0.912, 6.311, 8.994], [3.839, 5.298, 10.295], [4.979, 0.571, 7.038], [3.121, 4.092, 7.455], [9.603, 8.946, 12.176], [2.225, 2.607, 11.809], [5.714, 8.7, 16.105], [8.508, 2.124, 5.032], [3.628, 0.604, 14.71], [9.2, 8.319, 5.649], [1.418, 7.863, 8.767], [8.0, 7.351, 5.043], [5.781, 0.921, 9.64], [5.835, 0.018, 8.291], [0.18, 8.01, 11.394], [1.862, 1.843, 8.549], [3.276, 1.653, 5.403], [4.382, 7.735, 8.853], [8.576, 2.142, 9.54], [3.218, 4.948, 8.836], [10.279, 4.124, 10.213], [2.059, 6.168, 12.866], [8.856, 5.841, 8.805], [0.529, 8.648, 9.922], [7.012, 6.582, 7.32], [10.119, 5.666, 9.761], [3.934, 6.487, 5.942], [2.904, 8.147, 9.357], [9.583, 1.3, 7.269], [5.411, 6.386, 5.248], [4.66, 1.943, 6.222], [0.157, 7.94, 5.0], [6.974, 6.236, 5.719], [9.405, 0.977, 16.56], [3.184, 1.899, 9.479], [8.324, 2.069, 12.719], [1.915, 0.639, 7.458], [9.534, 1.0, 5.665], [1.792, 3.168, 7.587], [2.84, 7.321, 5.083], [8.152, 7.243, 8.281], [7.395, 0.229, 7.884], [2.162, 9.77, 5.197], [4.149, 7.168, 7.384], [7.429, 4.682, 5.401], [3.195, 5.057, 6.167], [1.643, 8.293, 5.58], [4.469, 1.397, 11.777], [4.862, 6.581, 9.96], [9.048, 9.944, 5.398], [7.467, 2.858, 7.314], [4.008, 8.762, 13.952], [4.45, 3.866, 10.79], [5.929, 0.904, 11.238], [4.41, 3.12, 7.311], [1.981, 0.748, 5.812], [3.57, 2.491, 10.944], [0.628, 1.714, 9.567], [5.337, 9.034, 8.722], [2.815, 5.716, 11.475], [7.337, 3.072, 5.706], [9.196, 7.953, 7.252], [1.437, 8.235, 7.177], [2.823, 9.68, 14.618], [2.11, 3.619, 16.503], [7.465, 0.722, 18.201], [2.268, 0.67, 21.572], [0.515, 7.069, 21.996], [5.996, 3.455, 16.373], [2.271, 9.917, 19.988], [6.157, 0.857, 16.047], [5.768, 9.924, 19.984], [9.267, 0.671, 21.57], [5.768, 7.397, 20.185], [9.112, 9.842, 17.864], [5.768, 0.674, 21.569], [0.825, 5.196, 13.279], [9.012, 8.795, 16.105], [5.768, 2.147, 20.179], [7.58, 2.138, 16.813], [7.519, 8.511, 20.468], [7.518, 4.629, 21.941], [5.768, 5.924, 21.573], [0.519, 3.256, 20.47], [4.019, 4.628, 21.945], [0.356, 3.369, 18.392], [7.563, 7.312, 15.794], [2.232, 1.983, 13.68], [7.641, 6.026, 17.537], [0.505, 2.618, 14.558], [8.889, 6.107, 14.927], [9.252, 3.672, 16.265], [0.518, 4.626, 21.941], [9.268, 7.392, 20.175], [8.24, 0.838, 13.783], [7.521, 7.071, 21.995], [7.489, 8.687, 18.314], [7.519, 3.261, 20.467], [2.268, 7.39, 20.182], [4.102, 0.624, 17.828], [4.017, 8.509, 20.472], [9.296, 4.941, 17.928], [7.518, 9.879, 21.943], [0.516, 9.876, 21.939], [7.574, 3.52, 18.348], [2.268, 2.14, 20.18], [1.729, 0.87, 16.814], [4.087, 8.672, 18.386], [4.016, 7.069, 22.0], [5.758, 4.938, 17.62], [9.269, 2.143, 20.18], [0.508, 9.119, 18.311], [4.097, 3.709, 18.304], [2.252, 4.94, 17.908], [4.017, 3.26, 20.47], [2.451, 9.823, 17.877], [1.412, 10.208, 13.981], [0.508, 2.36, 16.621], [2.268, 5.92, 21.573], [5.767, 4.675, 19.986], [4.017, 1.82, 21.996], [4.019, 9.878, 21.945], [4.143, 7.216, 15.55], [7.517, 1.821, 21.994], [9.266, 9.92, 19.985], [0.498, 5.91, 17.671], [5.755, 9.96, 17.811], [9.269, 4.669, 19.984], [0.518, 1.818, 21.999], [3.772, 6.07, 17.224], [9.806, 4.47, 14.339], [7.371, 8.362, 13.942], [9.268, 5.922, 21.567], [3.513, 3.108, 14.374], [0.519, 8.506, 20.467], [2.27, 4.668, 19.989], [9.829, 6.612, 11.095], [3.043, 6.333, 14.138], [8.377, 3.527, 13.406], [4.059, 2.309, 16.357], [5.893, 10.052, 14.278], [6.259, 9.961, 11.898], [5.83, 6.138, 15.729], [7.568, 8.232, 11.686], [9.684, 9.809, 14.29], [2.63, 8.812, 16.019]]}, "structure_after_r2SCAN": {"cell_angstrom": [10.5, 10.5, 27.0], "elements": "O O O O Si O O Si O Si O Si O O O O O Si Si O O Si Si Si O Si O O O Si O O O Si Si O O O Si O Si O O Si O Si O O Si O O O O O Si O O O O O O Si O Si Si O O O Si O O Si O O Hf O O O O O Hf O Hf Hf O O O Hf Hf O Hf Hf O O Hf Hf O O O O O O O O O Hf O O Hf Hf O O O O O O O Hf O O O Hf Hf Hf O Hf Hf O O O Hf O O O Hf O O O Hf O Hf O Hf O O O O Ho Ho O O Ho Ho O", "tags": "1110101011001110101010100111111101010000011100000000000110011100111100011122121222121121222221111111221212212122121121211121112222122112211121221111111111", "positions_angstrom": [[1.536, 7.803, 12.265], [7.727, 8.102, 9.548], [9.692, 2.062, 11.787], [5.884, 2.443, 5.272], [9.969, 2.595, 10.276], [0.564, 1.267, 5.187], [6.985, 2.198, 11.717], [8.22, 1.629, 8.072], [0.93, 6.36, 9.028], [3.9, 5.324, 10.243], [4.979, 0.571, 7.038], [3.121, 4.092, 7.455], [9.717, 9.128, 12.117], [2.258, 2.746, 11.685], [5.865, 9.044, 15.932], [8.508, 2.124, 5.032], [3.784, 0.867, 14.561], [9.2, 8.319, 5.649], [1.444, 7.898, 8.761], [8.0, 7.351, 5.043], [5.799, 1.014, 9.576], [5.835, 0.018, 8.291], [0.261, 8.148, 11.343], [1.862, 1.843, 8.549], [3.276, 1.653, 5.403], [4.4, 7.745, 8.843], [8.593, 2.184, 9.521], [3.202, 4.96, 8.824], [10.279, 4.194, 10.251], [2.201, 6.364, 12.787], [8.868, 5.87, 8.839], [0.553, 8.751, 9.849], [7.012, 6.582, 7.32], [10.133, 5.742, 9.8], [3.934, 6.487, 5.942], [2.93, 8.162, 9.356], [9.583, 1.3, 7.269], [5.411, 6.386, 5.248], [4.66, 1.943, 6.222], [0.157, 7.94, 5.0], [6.974, 6.236, 5.719], [9.568, 1.323, 16.37], [3.208, 1.883, 9.436], [8.308, 2.308, 12.648], [1.915, 0.639, 7.458], [9.534, 1.0, 5.665], [1.792, 3.168, 7.587], [2.84, 7.321, 5.083], [8.152, 7.243, 8.281], [7.395, 0.229, 7.884], [2.162, 9.77, 5.197], [4.149, 7.168, 7.384], [7.429, 4.682, 5.401], [3.195, 5.057, 6.167], [1.643, 8.293, 5.58], [4.498, 1.457, 11.716], [4.923, 6.581, 9.888], [9.048, 9.944, 5.398], [7.467, 2.858, 7.314], [4.164, 9.043, 13.769], [4.528, 3.89, 10.699], [5.983, 1.053, 11.166], [4.41, 3.12, 7.311], [1.981, 0.748, 5.812], [3.614, 2.544, 10.861], [0.635, 1.755, 9.573], [5.341, 9.054, 8.73], [2.925, 5.793, 11.434], [7.337, 3.072, 5.706], [9.196, 7.953, 7.252], [1.437, 8.235, 7.177], [2.972, 9.953, 14.43], [2.284, 3.949, 16.288], [7.625, 1.096, 18.006], [2.435, 1.071, 21.353], [0.682, 7.469, 21.778], [6.146, 3.801, 16.167], [2.438, 10.318, 19.769], [6.266, 1.205, 15.885], [5.936, 10.325, 19.766], [9.434, 1.072, 21.351], [5.935, 7.798, 19.966], [9.285, 10.207, 17.65], [5.935, 1.075, 21.35], [0.95, 5.439, 13.216], [9.216, 9.145, 15.898], [5.935, 2.548, 19.96], [7.726, 2.48, 16.61], [7.686, 8.912, 20.249], [7.686, 5.029, 21.722], [5.935, 6.324, 21.354], [0.687, 3.657, 20.251], [4.186, 5.028, 21.726], [0.529, 3.75, 18.18], [7.72, 7.681, 15.682], [2.332, 2.21, 13.571], [7.801, 6.39, 17.393], [0.594, 2.9, 14.385], [8.98, 6.404, 14.785], [9.399, 3.998, 16.078], [0.685, 5.027, 21.723], [9.436, 7.793, 19.957], [8.221, 1.126, 13.76], [7.688, 7.472, 21.776], [7.655, 9.058, 18.073], [7.686, 3.661, 20.249], [2.435, 7.79, 19.963], [4.238, 1.004, 17.639], [4.184, 8.91, 20.253], [9.462, 5.307, 17.716], [7.686, 10.279, 21.724], [0.684, 10.277, 21.72], [7.731, 3.884, 18.129], [2.435, 2.54, 19.962], [1.891, 1.212, 16.55], [4.252, 9.053, 18.167], [4.183, 7.47, 21.781], [5.923, 5.276, 17.426], [9.436, 2.543, 19.962], [0.673, 9.499, 18.104], [4.258, 4.061, 18.085], [2.402, 5.284, 17.684], [4.185, 3.661, 20.251], [2.615, 10.19, 17.661], [1.551, 10.47, 13.8], [0.674, 2.707, 16.43], [2.435, 6.321, 21.355], [5.935, 5.076, 19.768], [4.185, 2.22, 21.777], [4.187, 10.278, 21.726], [4.308, 7.537, 15.39], [7.684, 2.222, 21.775], [9.433, 10.321, 19.766], [0.658, 6.259, 17.413], [5.903, 10.347, 17.61], [9.436, 5.07, 19.765], [0.685, 2.218, 21.781], [3.931, 6.43, 17.062], [9.866, 4.76, 14.174], [7.504, 8.676, 13.841], [9.435, 6.323, 21.349], [3.636, 3.366, 14.165], [0.686, 8.906, 20.248], [2.438, 5.069, 19.77], [9.871, 6.75, 11.106], [3.195, 6.59, 14.034], [8.431, 3.8, 13.242], [4.228, 2.654, 16.157], [6.017, 10.365, 14.147], [6.426, 10.145, 11.811], [6.003, 6.482, 15.573], [7.698, 8.408, 11.655], [9.805, 10.172, 14.121], [2.786, 9.115, 15.843]]}, "notes_on_the_results": {"known_limit": "Where our DFT code holds a lanthanide's 4f shell in the core, it uses pslibrary's PAW files with an added f projector. That projector was set by agreement with VASP, so a repeat in VASP isn't wholly independent. "}, "run_times": ["melt and quench of 2 cells with the learned potential PET-MAD, 64 runs (154 atoms): 1,901 to 5,498 s each on 4 vCPUs (AMD EPYC, Intel Xeon).", "r²SCAN relaxation in our DFT code, 128 runs (154 atoms): 103 to 530 s each on 16 vCPUs (AMD EPYC, Intel Xeon).", "HSE06 single point in our DFT code, 4 runs (154 atoms): 610 to 1,066 s each on 16 vCPUs (AMD EPYC, Intel Xeon)."]}